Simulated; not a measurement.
{"formula": "Sr2MgUO6", "space_group": "P2_1/c", "property": "spin–orbit splittings at the band edges", "method": {"name": "r²SCAN with spin–orbit coupling", "program": "dft", "known_error": "In our tests on 11 semiconductors with no atom heavier than tellurium, r²SCAN's split-off energies were typically 5% under the measured ones (in Carrier and Wei, arXiv:cond-mat/0403409), while its gaps are usually too narrow, and its spin splittings have had only one test against measurement (Sakano et al., arXiv:1205.3005)."}, "notes": ["The bands, and so the gap, were made self-consistent with spin–orbit coupling, with no atom moved.", "The crystal has an inversion, which with time reversal keeps every level twofold, so no band's spins are split.", "Coordinates of k are in the reciprocal axes of the conventional cell.", "The remaining notes are on the crystal's structure and ground state.", "Where empty 5f levels set the gap, that in r²SCAN can be far narrower than a hybrid functional's, and we haven't tested it against measurement.", "With spin–orbit coupling a gap in r²SCAN is usually too narrow, so it needn't be nearer the real one than the gap without."], "structure": {"cell": {"a": 5.789, "b": 5.823, "c": 10.009, "beta": 125.16}, "sites": [["Sr", "4e", 0.2412, 0.0332, 0.7487], ["Mg", "2a", 0, 0, 0], ["U", "2d", 0.5, 0, 0.5], ["O", "4e", 0.1779, 0.2122, 0.462], ["O", "4e", 0.2468, 0.7167, 0.4592], ["O", "4e", 0.3268, 0.0186, 0.2518]], "relaxed_in": "r²SCAN", "starting_structure": "a calculated one from the Materials Project"}, "values": {"r²SCAN_gap_without_the_coupling_eV": 2.38, "r²SCAN_gap_with_the_coupling_eV": 2.09, "valence_top_at": "zone-boundary point k = (0, 0.5, 0.5)", "conduction_bottom_at": "zone-boundary point k = (0.5, 0, 0)", "valence_spin_splitting_meV": 0, "valence_spin_splitting_coefficient_α_eV_Å": 0, "conduction_spin_splitting_meV": 0, "conduction_spin_splitting_coefficient_α_eV_Å": 0}, "ground_state": {"method": "r²SCAN", "program": "dft", "energy_above_hull_meV_per_atom": 9, "magnetic_order": "none"}, "notes_on_the_results": {"notes": ["Without the coupling, the valence edge at the zone-boundary point k = (0.5, 0, 0) has three levels within 126 meV. With it, the second pair of levels there lies 95 meV lower than the first, and the third 421 meV lower. The closest fit to one threefold level has a split-off energy of 362 meV. That doesn't count as a value, since without the coupling another level lies only 202 meV beyond them, and may be among those pairs.", "Without the coupling, the conduction edge isn't a threefold level that lies clear of the other bands, so it gets no split-off energy."]}, "run_times": {"this_property": ["r²SCAN+SOC single point with band energies (20 atoms, 36 k-points, with a search for the band edges over many further k-points): 7.5 min on 16 vCPUs (AMD EPYC)."]}}